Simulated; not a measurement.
{"formula": "C10H7FN2O2", "space_group": "P2_1", "property": "orbital make-up of the electronic states", "method": {"name": "r²SCAN+rVV10, with Löwdin's projections of the states", "program": "our DFT code", "known_error": "In our tests on 61 crystals, our DFT code and VASP agreed within 0.05 eV on a centre and 1 point on a share nine times in ten, but another choice of orbitals often changes a share by 10 to 60% of itself, and typically moves a centre by 0.1 eV, or by 0.3 for an early metal's d and 0.7 for a metal's p."}, "notes": ["Our DFT code projects the states on free atoms' orbitals, made orthogonal by Löwdin's method, and our own script averages over energy, so counts and shares are approximate.", "A shell's centre is the mean energy of the middle 80% of its filled states, over all its element's atoms, and its marks are the means around their 10% and 90% points. Its count includes its share of the bonds, so a formally empty shell has one too.", "Energies are from the valence-band top, and states are counted down to −12 eV. A shell may have gaps between its marks, so its centre is a mean and needn't be a level. Weight in a distant band can pull a mark far out, and the centre too.", "The shares of the highest filled and the lowest empty state are means over any states that are degenerate with them. Those within 0.3 eV can differ, since a flatter band nearby can outweigh that state.", "The rest of the states lies in shells that aren't named, such as most elements' outer s, or in no orbital, as between the atoms.", "The remaining notes are on the crystal's structure and ground state.", "In a crystal of molecules, the gap in r²SCAN+rVV10 was typically 35 to 45% narrower than by G₀W₀ in our tests."], "caution": "Some of these results are doubtful; see the notes after them.", "structure": {"cell": {"a": 3.674, "b": 6.184, "c": 18.682, "beta": 92.5}, "sites": [["C", "2a", 0.0241, 0, 0.2231], ["C", "2a", 0.0625, 0.2646, 0.1288], ["C", "2a", 0.0969, 0.6213, 0.9202], ["C", "2a", 0.1281, 0.2072, 0.2011], ["C", "2a", 0.1404, 0.3564, 0.8251], ["C", "2a", 0.1958, 0.4196, 0.8957], ["C", "2a", 0.2882, 0.3668, 0.2491], ["C", "2a", 0.3007, 0.7418, 0.5773], ["C", "2a", 0.415, 0.042, 0.6448], ["C", "2a", 0.441, 0.3496, 0.3159], ["H", "2a", 0.0614, 0.9493, 0.2783], ["H", "2a", 0.1482, 0.665, 0.9758], ["H", "2a", 0.1419, 0.4241, 0.1109], ["H", "2a", 0.1374, 0.0544, 0.5419], ["H", "2a", 0.2311, 0.1989, 0.808], ["H", "2a", 0.2917, 0.5317, 0.2292], ["H", "2a", 0.4993, 0.0145, 0.3497], ["O", "2a", 0.1895, 0.6256, 0.5285], ["O", "2a", 0.4274, 0.2304, 0.6648], ["N", "2a", 0.2634, 0.9647, 0.5818], ["N", "2a", 0.4867, 0.6758, 0.6389], ["F", "2a", 0.3572, 0.2784, 0.9424]], "relaxed_in": "r²SCAN+rVV10", "starting_structure": "a measured one from the Crystallography Open Database"}, "values": {"filled_shells": {"C 2p": {"electrons_per_atom": 2.5, "centre_eV": -5.29, "lower_mark_eV": -9.7, "upper_mark_eV": -1.2}, "H 1s": {"electrons_per_atom": 0.6, "centre_eV": -6.56, "lower_mark_eV": -10.6, "upper_mark_eV": -3.5}, "O 2p": {"electrons_per_atom": 4.6, "centre_eV": -3.66, "lower_mark_eV": -7.2, "upper_mark_eV": -1.3}, "N 2p": {"electrons_per_atom": 3.7, "centre_eV": -6.13, "lower_mark_eV": -11.0, "upper_mark_eV": -1.4}, "F 2p": {"electrons_per_atom": 5.2, "centre_eV": -6.19, "lower_mark_eV": -9.2, "upper_mark_eV": -3.5}}, "shares_within_0.3_eV_of_the_valence_band_top_percent": {"C 2p": 68, "N 2p": 16, "O 2p": 12, "F 2p": 3, "the rest": 1}, "shares_within_0.3_eV_of_the_conduction_band_bottom_percent": {"C 2p": 77, "O 2p": 17, "N 2p": 2, "F 2p": 1, "the rest": 3}, "shares_of_the_highest_filled_state_percent": {"C 2p": 68, "N 2p": 16, "O 2p": 12, "F 2p": 3, "the rest": 1}, "shares_of_the_lowest_empty_state_percent": {"C 2p": 77, "O 2p": 17, "N 2p": 2, "F 2p": 1, "the rest": 3}}, "ground_state": {"method": "r²SCAN+rVV10", "program": "our DFT code", "energy_above_hull_meV_per_atom": 236, "magnetic_order": "none"}, "notes_on_the_results": {"notes": ["What a shell has below the lowest energy that is counted, as in the 2s bands of N, O and F, is left out, so its count can be short. That limit may run through a band here, so the marks and centres of H 1s and N 2p may depend on it.", "The remaining notes are on the crystal's structure and ground state.", "Its volume ends 6% smaller than in the measured structure from which it began. The calculation leaves out thermal and zero-point expansion."]}, "run_times": {"this_property": ["Our DFT code, r²SCAN+rVV10 single point with density of states (44 atoms, 84 k-points, 405-point k-mesh for the density of states): 2.0 min on 16 vCPUs (Intel Xeon)."]}}